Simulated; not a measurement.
{"formula": "AgF3", "space_group": "Im-3", "property": "Bader charges", "method": {"name": "r²SCAN, with Bader's analysis of the density", "program": "our DFT code", "known_error": "In our tests on over 100 crystals, our DFT code's and VASP's mean charges of an element differed by 0.01 e in the median, and by about 0.3 e at most, in perchlorates, where our DFT code's match a calculation with all the electrons."}, "notes": ["A Bader charge is not an oxidation state: in a salt it's usually smaller, and in an alloy it also counts how the atoms share the space.", "Our own script averages the atoms' charges, and gives any maximum of the density on a bond between two like atoms of a non-metal or metalloid to those atoms.", "The remaining notes are on the crystal's structure and ground state.", "r²SCAN can choose the wrong magnetic order, or give one to a crystal that really has none."], "caution": "The crystal's structure or ground state is in some doubt; see the notes after the results.", "structure": {"cell": {"a": 7.97}, "sites": [["Ag", "8c", 0.25, 0.25, 0.25], ["F", "24g", 0, 0.2086, 0.2859]], "relaxed_in": "r²SCAN", "starting_structure": "a calculated one from the Open Quantum Materials Database"}, "values": {"mean_charges_e": {"Ag": 1.65, "F": -0.55}, "mean_basin_volumes_Å3": {"Ag": 12.2, "F": 15.4}}, "ground_state": {"method": "r²SCAN", "program": "our DFT code", "energy_above_hull_meV_per_atom": 0, "magnetic_order": "antiferromagnetic"}, "notes_on_the_results": {"notes": ["The basins leave out 8% of the cell, where the density is under 0.001 electrons per bohr³.", "The remaining notes are on the crystal's structure and ground state.", "Without a U, the gap in r²SCAN of a compound with moments on an open d shell can be several times too narrow."]}, "run_times": {"this_property": ["Our DFT code, r²SCAN single point with Bader charges (32 atoms, 6×6×6 k-mesh, spin-polarised): 41 s on 16 vCPUs (AMD EPYC)."]}}